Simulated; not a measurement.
{"material": "amorphous Al₇₆Ti₂₄ oxide", "family": "optical oxide films and glasses", "design": {"base": "Al", "second": "Ti", "second_percent": 24, "third": null, "third_percent": 0, "fourth": null, "fourth_percent": 0}, "nominal_atomic_percent": {"Al": 29.01, "O": 61.83, "Ti": 9.16}, "method": "One cell of this glass, which learned potentials quenched from the melt and DFT then relaxed. One cell's values scatter about the glass's. Springs kept the hot anions from pairing. So fast a quench leaves more disorder than a real glass has, and the composition may really crystallise or unmix. VASP then calculated the cells in r²SCAN+rVV10 at one k-point, without spin. A cell counts as relaxed if no force is over 0.15 eV/Å. A learned potential proposes how the ions follow a strain or a field, and directions in which it slides are pinned. That can leave one cell's modulus a fifth too high. The moduli are Voigt's averages, an upper bound. Neighbours are counted within 1.32 times the cation's usual distance to its three nearest anions, and their means are over the cations. The mean bond length averages each kind of bond's median. The formation energy is from the elements' crystals and molecules, whose runs had their own cutoff and k-meshes, with no correction. The electrons' responses are plain r²SCAN's. The spectrum is of independent electrons on a finer mesh, with the empty bands raised by HSE06's shift. Tauc's line is fitted where α is 30,000 to 200,000 per cm, and no gap is given where it ends well below the cells' lowest transitions. The index is at 633 nm, from ε∞ in a finite field, with that spectrum's dispersion.", "check_against_measurements": {"summary": "Against measurements on dense films and bulk glasses of oxides and oxynitrides, this method's mean error, and its root-mean-square error in a change, were: density 1% low and 5% (45 cases); Young's modulus 18% low and 21% (29 cases); index 1% high and 3% (34 cases); dielectric constant κ 3% low and 37% (76 cases); Tauc gap 13% low and 23% (31 cases, and 1 with no value). Over amorphous materials of all sorts, they were 1% high and 2% for 50 bond lengths, and 1% high and 13% for 53 coordination numbers. No formation energy or thermal conductivity was compared.", "properties": {"density": {"bar": "met", "least_change_taken_as_resolved": "12%"}, "Young's modulus": {"bar": "missed, with an error in a change of 21% (23% among films), against a bar of 11% and 64% for predicting no change", "least_change_taken_as_resolved": "26%"}, "refractive index": {"bar": "missed, with an error in a change of 4.1% among films, against a bar of 3.5% and 19% for predicting no change", "least_change_taken_as_resolved": "7%"}, "dielectric constant κ": {"bar": "missed, with an error in a change of 37% (45% among films), against a bar of 15% and 90% for predicting no change", "least_change_taken_as_resolved": "57%"}, "Tauc gap": {"bar": "missed, with an error in a change of 23%, against a bar of 9% and 39% for predicting no change", "least_change_taken_as_resolved": "26%"}, "mean bond length": {"bar": "missed, with an error in a change of 2.7% among films, against a bar of 2% and 22% for predicting no change", "least_change_taken_as_resolved": "4%"}, "mean coordination number": {"bar": "missed, with an error in a change of 13% (15% among films), against a bar of 10% and 69% for predicting no change", "least_change_taken_as_resolved": "17%"}}}, "atoms_in_the_cell": {"Al": 30, "O": 63, "Ti": 9}, "density_g_per_cm3": 3.336, "youngs_modulus_gpa": 138.877, "mean_coordination": 4.846, "mean_bond_length_angstrom": 1.849, "formation_energy_ev_per_atom": -3.198, "bulk_modulus_gpa": 105.908, "shear_modulus_gpa": 54.188, "failures": [], "structure_from_the_learned_potential": {"cubic_cell_side_angstrom": 10.376, "positions_angstrom": {"Al": [[4.891, 9.865, 7.247], [2.47, 2.809, 3.69], [10.317, 6.495, 0.745], [6.134, 1.57, 10.176], [2.882, 0.787, 6.118], [8.643, 10.134, 10.171], [1.126, 0.602, 3.155], [4.05, 0.716, 1.66], [6.812, 8.433, 8.908], [10.352, 2.05, 0.497], [0.303, 9.009, 5.451], [2.248, 4.104, 0.891], [7.712, 4.31, 5.081], [9.483, 2.963, 3.534], [6.422, 9.558, 1.624], [9.374, 8.815, 2.629], [8.247, 2.382, 8.277], [4.327, 4.331, 9.163], [7.489, 6.801, 1.917], [10.312, 4.089, 6.725], [3.072, 3.675, 6.732], [2.559, 9.005, 3.971], [7.917, 7.596, 4.957], [4.483, 4.819, 2.268], [2.738, 7.721, 6.383], [3.895, 9.203, 9.993], [4.775, 7.437, 2.992], [5.139, 5.716, 5.499], [0.34, 0.869, 7.906], [3.14, 1.48, 9.296]], "O": [[1.369, 7.519, 7.532], [9.643, 3.205, 1.659], [1.867, 0.068, 4.822], [9.956, 2.531, 7.652], [2.378, 8.2, 10.056], [9.471, 3.963, 5.123], [4.998, 7.939, 9.328], [3.664, 2.967, 8.318], [9.429, 5.451, 7.52], [6.381, 9.139, 7.394], [1.589, 4.503, 6.783], [1.619, 7.904, 4.982], [8.858, 5.806, 1.296], [4.641, 9.434, 1.198], [5.879, 5.162, 9.13], [6.971, 7.469, 0.245], [0.244, 0.637, 1.535], [1.885, 9.416, 2.441], [6.496, 2.937, 4.988], [3.286, 5.711, 8.82], [10.026, 9.765, 3.95], [7.672, 1.362, 6.752], [3.998, 4.351, 0.508], [7.875, 3.938, 3.208], [2.054, 1.132, 7.715], [1.376, 5.562, 0.463], [8.914, 1.507, 9.788], [7.493, 9.338, 4.931], [8.601, 8.89, 8.905], [6.373, 8.019, 2.624], [0.036, 8.121, 1.371], [2.869, 2.516, 5.397], [4.171, 8.633, 3.998], [4.193, 6.649, 1.504], [6.757, 10.262, 10.187], [7.5, 3.904, 6.983], [8.396, 1.536, 3.924], [0.733, 2.298, 3.692], [1.575, 2.695, 0.013], [2.673, 0.235, 0.239], [4.111, 6.751, 6.338], [6.961, 2.541, 1.118], [2.876, 1.363, 2.777], [6.431, 2.335, 8.628], [4.272, 0.079, 8.79], [0.288, 10.25, 9.465], [2.642, 4.212, 2.636], [4.763, 1.081, 6.363], [8.269, 9.626, 1.539], [7.0, 6.006, 5.281], [3.34, 9.386, 6.564], [4.478, 1.794, 0.279], [10.056, 10.326, 6.519], [5.026, 3.235, 2.912], [5.809, 0.67, 2.55], [8.337, 4.02, 9.628], [4.801, 4.179, 6.421], [9.39, 7.811, 6.005], [10.283, 6.901, 9.424], [8.624, 7.358, 3.328], [4.763, 5.811, 3.778], [7.562, 6.928, 8.061], [6.394, 5.349, 1.542]], "Ti": [[9.409, 7.406, 7.884], [5.359, 6.5, 0.062], [5.918, 2.474, 6.667], [7.994, 4.087, 1.182], [1.209, 9.557, 0.599], [6.483, 2.316, 3.079], [7.669, 5.112, 8.321], [8.439, 0.377, 5.363], [1.854, 6.693, 9.127]]}}, "structure_relaxed_by_dft": {"cubic_cell_side_angstrom": 10.382, "positions_angstrom": {"Al": [[4.889, 9.872, 7.245], [2.465, 2.81, 3.694], [10.331, 6.502, 0.751], [6.136, 1.574, 10.185], [2.873, 0.786, 6.123], [8.644, 10.139, 10.182], [1.127, 0.605, 3.158], [4.044, 0.72, 1.653], [6.817, 8.438, 8.909], [10.356, 2.057, 0.504], [0.303, 9.012, 5.464], [2.243, 4.107, 0.895], [7.715, 4.311, 5.085], [9.49, 2.97, 3.533], [6.422, 9.569, 1.627], [9.38, 8.821, 2.636], [8.257, 2.399, 8.296], [4.324, 4.335, 9.175], [7.503, 6.812, 1.913], [10.322, 4.09, 6.727], [3.08, 3.666, 6.733], [2.568, 9.017, 3.978], [7.922, 7.598, 4.965], [4.469, 4.825, 2.276], [2.735, 7.723, 6.398], [3.897, 9.201, 9.996], [4.78, 7.446, 2.997], [5.137, 5.72, 5.511], [0.333, 0.871, 7.918], [3.145, 1.477, 9.293]], "O": [[1.367, 7.538, 7.55], [9.645, 3.21, 1.661], [1.866, 0.072, 4.821], [9.959, 2.537, 7.653], [2.383, 8.206, 10.062], [9.472, 3.955, 5.13], [5.013, 7.938, 9.348], [3.658, 2.973, 8.33], [9.424, 5.452, 7.514], [6.378, 9.138, 7.389], [1.595, 4.5, 6.788], [1.627, 7.916, 4.993], [8.861, 5.811, 1.277], [4.645, 9.444, 1.194], [5.878, 5.165, 9.138], [6.985, 7.47, 0.236], [0.245, 0.638, 1.537], [1.886, 9.423, 2.446], [6.509, 2.931, 4.981], [3.276, 5.71, 8.828], [10.031, 9.77, 3.959], [7.684, 1.365, 6.748], [3.995, 4.358, 0.515], [7.878, 3.944, 3.207], [2.05, 1.135, 7.727], [1.384, 5.571, 0.468], [8.934, 1.505, 9.793], [7.506, 9.345, 4.922], [8.608, 8.9, 8.913], [6.374, 8.023, 2.61], [0.038, 8.125, 1.379], [2.868, 2.508, 5.399], [4.184, 8.649, 4.0], [4.203, 6.648, 1.507], [6.761, 10.273, 10.202], [7.503, 3.9, 6.984], [8.405, 1.535, 3.909], [0.73, 2.298, 3.693], [1.57, 2.701, 0.017], [2.675, 0.237, 0.238], [4.111, 6.755, 6.353], [6.966, 2.542, 1.111], [2.873, 1.373, 2.769], [6.441, 2.323, 8.63], [4.272, 0.07, 8.792], [0.297, 10.242, 9.476], [2.64, 4.216, 2.641], [4.768, 1.087, 6.372], [8.274, 9.63, 1.545], [7.001, 6.011, 5.293], [3.335, 9.393, 6.568], [4.478, 1.796, 0.272], [10.066, 10.336, 6.526], [5.026, 3.242, 2.905], [5.81, 0.68, 2.542], [8.331, 4.008, 9.624], [4.802, 4.173, 6.414], [9.396, 7.811, 6.008], [10.288, 6.904, 9.434], [8.626, 7.359, 3.328], [4.766, 5.821, 3.785], [7.578, 6.934, 8.074], [6.408, 5.349, 1.547]], "Ti": [[9.418, 7.411, 7.895], [5.372, 6.497, 0.068], [5.954, 2.456, 6.669], [7.989, 4.096, 1.186], [1.214, 9.563, 0.603], [6.48, 2.322, 3.078], [7.677, 5.119, 8.319], [8.456, 0.379, 5.348], [1.85, 6.696, 9.139]]}}, "run_times": ["melt and quench on the learned potential PET-MAD-S 1.6 (with VASP's single points, to correct its pressure), 6 runs (97 to 102 atoms): 4,474 to 6,767 s each on 4 vCPUs (AMD EPYC).", "r²SCAN+rVV10 relaxation in VASP, 6 runs (97 to 102 atoms): 310 to 1,076 s each on 16 vCPUs (AMD EPYC).", "r²SCAN response to a field in VASP, 4 runs (97 to 102 atoms): 713 to 1,248 s each on 16 vCPUs (AMD EPYC).", "r²SCAN+rVV10 force constants in VASP, 4 runs (97 to 102 atoms): 474 to 1,117 s each on 16 vCPUs (AMD EPYC, Intel Xeon).", "r²SCAN+rVV10 elastic constants in VASP, 6 runs (97 to 102 atoms): 678 to 1,417 s each on 16 vCPUs (AMD EPYC).", "HSE06 levels in VASP, 4 runs (97 to 102 atoms): 96 to 188 s each on 16 vCPUs (AMD EPYC, Intel Xeon).", "r²SCAN optical spectrum in VASP, 4 runs (97 to 102 atoms): 325 to 619 s each on 16 vCPUs (AMD EPYC)."]}